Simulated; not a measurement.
{"formula": "La3ZnAlS7", "space_group": "P6_3", "property": "orbital make-up of the electronic states", "method": {"name": "r²SCAN, with Löwdin's projections of the states", "program": "our DFT code", "known_error": "In our tests on 61 crystals, our DFT code and VASP agreed within 0.05 eV on a centre and 1 point on a share nine times in ten, but another choice of orbitals often changes a share by 10 to 60% of itself, and typically moves a centre by 0.1 eV, or by 0.3 for an early metal's d and 0.7 for a metal's p."}, "notes": ["Our DFT code projects the states on free atoms' orbitals, made orthogonal by Löwdin's method, and our own script averages over energy, so counts and shares are approximate.", "A shell's centre is the mean energy of the middle 80% of its filled states, over all its element's atoms, and its marks are the means around their 10% and 90% points. Its count includes its share of the bonds, so a formally empty shell has one too.", "In our tests against measurement (in arXiv:1505.05245 and arXiv:2007.11150), r²SCAN put the d states of Zn and Cd 1.6 to 3.2 eV too high.", "Energies are from the valence-band top, and states are counted down to −12 eV, or −17 for La 5d, Zn 3d, Al 3p and S 3p. A shell may have gaps between its marks, so its centre is a mean and needn't be a level. Weight in a distant band can pull a mark far out, and the centre too.", "The shares of the highest filled and the lowest empty state are means over any states that are degenerate with them. Those within 0.3 eV can differ, since a flatter band nearby can outweigh that state.", "The rest of the states lies in shells that aren't named, such as most elements' outer s, or in no orbital, as between the atoms. Most metals' empty p shells aren't projected on, so their neighbours' counts and shares take in part of that weight.", "The d shell of La is wide enough to take in part of the neighbours' states, so its weight in the filled states can be too high.", "The f shell of La is empty in the free atom, so its count is mixed in from other states, and its weight in the filled states depends much on the projection.", "r²SCAN puts the empty f levels of La too low, so their share of the lowest empty states can be too high.", "The remaining notes are on the crystal's structure and ground state.", "A crystal with this formula and space group has been made, but this one began from another, predicted structure, and needn't have the same arrangement of atoms.", "The gap in r²SCAN is typically 20 to 30% too narrow, by our tests."], "values": {"filled_shells": {"La 5d": {"electrons_per_atom": 1.7, "centre_eV": null, "lower_mark_eV": null, "upper_mark_eV": -0.9}, "La 4f": {"electrons_per_atom": 0.2, "centre_eV": -1.29, "lower_mark_eV": -4.5, "upper_mark_eV": -0.4}, "Zn 3d": {"electrons_per_atom": 10.0, "centre_eV": -6.61, "lower_mark_eV": -6.8, "upper_mark_eV": -6.3}, "Al 3p": {"electrons_per_atom": 1.6, "centre_eV": null, "lower_mark_eV": null, "upper_mark_eV": -1.7}, "S 3p": {"electrons_per_atom": 4.8, "centre_eV": -1.83, "lower_mark_eV": -3.8, "upper_mark_eV": -0.6}}, "shares_within_0.3_eV_of_the_valence_band_top_percent": {"S 3p": 90, "La 4f": 3, "La 5d": 3, "Zn 3d": 1, "the rest": 3}, "shares_within_0.3_eV_of_the_conduction_band_bottom_percent": {"La 5d": 36, "La 4f": 21, "S 3p": 5, "Al 3p": 1, "the rest": 37}, "shares_of_the_highest_filled_state_percent": {"S 3p": 92, "La 4f": 3, "Zn 3d": 1, "La 5d": 1, "the rest": 3}, "shares_of_the_lowest_empty_state_percent": {"La 5d": 64, "La 4f": 19, "S 3p": 2, "Al 3p": 2, "the rest": 14}}, "structure": {"cell": {"a": 10.273, "c": 6.124}, "sites": [["La", "6c", 0.1381, 0.3753, 0], ["Zn", "2a", 0, 0, 0.0659], ["Al", "2b", "1/3", "2/3", 0.419], ["S", "2b", "1/3", "2/3", 0.7825], ["S", "6c", 0.0931, 0.2487, 0.5348], ["S", "6c", 0.1036, 0.5829, 0.2726]], "relaxed_in": "r²SCAN", "starting_structure": "a calculated one from the Alexandria database"}, "ground_state": {"method": "r²SCAN", "program": "our DFT code", "energy_above_hull_meV_per_atom": 7, "magnetic_order": "none"}, "notes_on_the_results": {"notes": ["Part of La 5d lies far down, among the s bands, which pull its lower mark down to −11.6 eV, and can pull its centre too, which comes out at −3.20 eV, so neither is given as a value.", "Part of Al 3p lies far down, among the s bands, which pull its lower mark down to −12.4 eV, and can pull its centre too, which comes out at −6.19 eV, so neither is given as a value."]}, "run_times": {"this_property": ["Our DFT code, r²SCAN single point with density of states (24 atoms, 36 k-points, 441-point k-mesh for the density of states): 65 s on 16 vCPUs (AMD EPYC)."]}}